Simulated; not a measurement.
{"property": "binding of a point defect to a dislocation", "host": "C", "host_structure": "diamond-cubic", "dislocation": "90° Shockley partial", "burgers_vector": "1/6⟨112⟩, 1.45 Å long", "line": "⟨110⟩", "glide_plane": "{111}", "form": "glide set, with the double-period reconstruction", "defect": "interstitial H", "series": ["Interstitials at the 90° Shockley partial (double period) in diamond, by defect", "Interstitial H at the dislocations of diamond, by dislocation", "Interstitial H at the 90° Shockley partial (double period) in diamond-cubic elements, by host"], "definition": "The defect's energy in the perfect crystal less that at its best place found at the core, each over the same cell without it, so that a positive value means attraction. The defect is defined by the atoms added and removed, and may take any shape. The main value has the Fermi level at the middle of each method's own gap, and on each side the charge that HSE06 makes stable there, among those found. The cores' own bands keep their filling.", "cell": "A periodic cell of 576 atoms, 10.1 Å long along the line, has two straight dislocations of opposite sign, joined by a ribbon of intrinsic stacking fault. Each lies 12 Å from the nearest other, and the cell was strained to cancel its mean stress, except along the line. One dislocation takes the defect.", "method": "Plane-wave PAW DFT in our DFT code, at 0 K, with no vibrations or spin–orbit coupling. Every run has a cutoff of 330 eV (the middle of its fade, and below the program's default for many elements) and Gaussian smearing of 0.01 eV. r²SCAN relaxed the structures, at its own lattice. The values in HSE06 and a dielectric-dependent r²SCAN hybrid (17.3% exact exchange, which is 1/ε∞ in r²SCAN) are single points on those. Each supercell's energy follows our DFT code's search for lower electronic states, magnetic ones included. The reference is a perfect supercell of 576 atoms with the same length along the line. Forces are under 0.02 eV/Å, at the k-point (¼, ¼, ¼). Charged cells have Kumagai and Oba's correction, with r²SCAN's static permittivity (a mean of 5.8), and the two cells are aligned by the potential at the atoms farthest from the cores. A charge counts only where our own test finds its carriers bound to the defect, and not spread through the cell or along a core. A carrier that only a hybrid's own relaxation would trap is missed.", "search": "At the core the learned potential PET-MAD made 96 relaxations, from unlike hollows and other places and from random leaps. At each charge of the main search another learned potential relaxed 76 starts. DFT relaxed 9 structures: the lowest of those, and at other charges its own lowest. The perfect crystal was searched likewise, with 10 in DFT.", "known_errors": "This kind of calculation missed its small check against measurements. In Si, r²SCAN binds neutral O 44% and neutral B 90% more strongly than measured, and neutral Au 53% more weakly, though measurements average over sites. A weaker check of sites, mostly against images of nitride alloys, passed with 9 of 10: in eight cases in GaN, AlN and diamond (four from one experiment) r²SCAN puts the solute on the observed side of the core, as its size alone would, and in GaN it picks the dislocation that gathers more Al, but not the one that gathers more Mg. Binding energies in other hosts, and the charge levels, are unchecked. In 15 repeats, a cell with 1.8 times the atoms changed r²SCAN's binding by 0.025 eV (3%) on average, and by up to 0.08 eV (20%) for a charged dopant in GaAs. In 5, a longer line changed it by 0.016 eV (1%) on average. In 29 random cases, two searches from different seeds, one twice as wide and neither with exchanges of atoms, gave main values within 0.05 eV in 25. For a vacancy and an interstitial in SiC they differed by 0.6 and 0.7 eV (19 and 66%). In 6 cases the energy at some charge differed by over 0.1 eV, so the other charges and the levels are less sure. On 67 bindings in 14 semiconductors, r²SCAN in VASP differed by 0.024 eV (2%) on average, and at most by 0.18 eV (43%), for Cu in InP. That leaves out five in which VASP ended in another spin state, and those in which it gave no value. In 58 tests of r²SCAN, PBEsol and RPBE on small cells, these settings gave forces within 0.5% of those at 600 eV with the default cores.", "charge": {"at_the_core": 0, "in_the_perfect_crystal": 0}, "binding_energy_eV": {"r²SCAN": 2.86, "HSE06": 2.9, "dielectric-dependent r²SCAN hybrid": 2.93}, "agreement": "All find attraction. They span 0.07 eV, or 2% of their mean size.", "by_charge": {"+1": {"r²SCAN at the core": "2 C at 1.19–1.24 Å, 0.0 μB", "r²SCAN in the perfect crystal": "2 C at 1.13 Å, 0.0 μB", "binding_eV": {"r²SCAN": 2.41, "HSE06": 2.32}}, "0": {"r²SCAN at the core": "2 C at 1.19–1.25 Å, 1.0 μB", "r²SCAN in the perfect crystal": "2 C at 1.13 Å, 1.0 μB", "binding_eV": {"r²SCAN": 2.86, "HSE06": 2.9}}, "−1": {"r²SCAN at the core": "2 C at 1.23–1.24 Å, 0.0 μB", "r²SCAN in the perfect crystal": "2 C at 1.16 Å, 0.0 μB", "binding_eV": {"r²SCAN": 3.32, "HSE06": 3.4}}}, "charge_levels": {"about": "Transitions between the charges that count, in eV above the perfect crystal's valence edge, so with no shallow, hydrogen-like ones. HSE06 has only the charges that r²SCAN makes stable, or nearly so, in or near its gap, at the core or in the crystal. The core's are given only within the window in which the clean core stays neutral, as judged by the clean array's bands and by opening a bond to trap two carriers.", "r²SCAN": {"crystal's_gap": 4.38, "in_the_perfect_crystal": {"+1/0": 0.96, "0/−1": 3.35}, "window": [0.01, 3.88], "at_the_core": {"+1/0": 0.51, "0/−1": 2.88}, "binding_eV_with_the_Fermi_level_at_the_window's_ends": [2.41, 3.32]}, "HSE06": {"crystal's_gap": 5.29, "in_the_perfect_crystal": {"+1/0": 1.51, "0/−1": 3.92}, "window": [0.01, 4.81], "at_the_core": {"+1/0": 0.93, "0/−1": 3.42}, "binding_eV_with_the_Fermi_level_at_the_window's_ends": [2.32, 3.4]}}, "by_place": {"about": "r²SCAN's binding at each unlike place that it relaxed, with the charge +1 there and in the perfect crystal.", "columns": ["x from the core's middle (Å)", "y", "the clean site's volume (% over the crystal's)", "nearest atoms", "binding (eV)"], "rows": [[0.8, 1.5, 7.6, "2 C at 1.19–1.24 Å", 2.41], [-1.0, -0.5, 2.1, "2 C at 1.11–1.34 Å", 2.0], [-0.4, 1.5, 8.1, "2 C at 1.18 Å", 1.52], [-3.2, -0.2, 3.2, "2 C at 1.16–1.17 Å", 1.34]]}, "structures_in_r²SCAN": {"about": "Of the main states. Atoms are given in Å from the guest, with z along the line, and at the core y normal to {111}. The crystal's nearest neighbours are 1.54 Å apart. An interstitial's clean site is the six nearest atoms of the clean cell. A Löwdin charge depends on its basis, and suits only a comparison of the two places.", "clean_core": {"period_ang": 5.03, "in_5.03_ang_of_line": {"rings_of_3_4_5_or_7_atoms": {"5": 4, "7": 8}, "atoms_without_their_four_usual_neighbours": {}}, "shortest_and_longest_bonds_ang": {"C–C": [1.48, 1.71]}, "least_and_greatest_bond_angle_deg": [94, 133]}, "at_the_core": {"ang_from_the_core's_middle": 1.7, "side": "away from the extra half-plane (stretched)", "clean_site's_Voronoi_volume_percent_over_the_crystal's": 7.6, "electron's_potential_energy_at_the_clean_site_over_the_far_atoms'_eV": -0.25, "nearest_atoms": "2 C at 1.19–1.25 Å", "host_atoms_that_moved_over_0.3_bonds": 0, "Lowdin_charge_e": 0.19, "moment_added_to_the_cell_muB": 1.0, "guest's_Hirshfeld_moment_muB": 0.05, "atoms": ["H 0.00 0.00 0.00", "C 1.06 0.54 -0.04", "C -1.23 -0.21 0.06", "C 1.64 -0.01 1.23", "C -1.61 0.41 -1.25", "C 1.68 0.00 -1.30", "C -1.63 0.42 1.31", "C -1.34 -1.68 0.18", "C 0.78 2.05 -0.03", "C -0.41 -2.24 -0.87", "C 1.10 -2.21 -0.19", "C -0.66 -0.07 -2.44", "C 1.72 -1.58 1.16", "C -0.67 -0.07 2.56", "C 0.81 0.51 2.49", "C 0.81 0.51 -2.52"]}, "in_the_perfect_crystal": {"nearest_atoms": "2 C at 1.13 Å", "host_atoms_that_moved_over_0.3_bonds": 0, "Lowdin_charge_e": 0.22, "moment_added_to_the_cell_muB": 1.0, "guest's_Hirshfeld_moment_muB": 0.04, "relaxation_volume_from_the_cell's_pressure_ang3": 5.0, "atoms": ["H 0.00 0.00 0.00", "C 1.07 0.38 0.00", "C -1.07 -0.38 0.00", "C -0.80 -1.84 0.00", "C 0.80 1.84 0.00", "C 1.53 -0.24 1.27", "C 1.53 -0.24 -1.27", "C -1.53 0.24 1.27", "C -1.53 0.24 -1.27", "C -0.01 -2.30 1.25", "C -0.01 -2.30 -1.25", "C 1.46 -1.78 1.25", "C 1.46 -1.78 -1.25", "C 0.01 2.30 1.25", "C 0.01 2.30 -1.25", "C -1.46 1.78 1.25", "C -1.46 1.78 -1.25", "C -0.74 -0.26 2.50", "C 0.73 0.26 2.50", "C 0.73 0.26 -2.50", "C -0.74 -0.26 -2.50"]}}, "run_times": ["r²SCAN relaxation of the host alone in the dipole's cell, with a search for lower electronic states, in our DFT code (576 atoms): 310 s on 8 vCPUs (AMD EPYC).", "a search of a defect's sites and shapes, with the learned potential PET-MAD, 2 runs (576 atoms): 758 to 851 s each on 16 vCPUs (AMD EPYC, Intel Xeon).", "r²SCAN relaxation of the defect in the dipole's cell, with a search for lower electronic states, in our DFT code, 9 runs (577 atoms): 14 to 22 s each on one H100.", "relaxations with a learned potential, and not DFT, 10 runs (577 atoms): 16 to 40 s each on one shared H100.", "HSE06 single point of the defect in the dipole's cell, with a search for lower electronic states, in our DFT code, 3 runs (577 atoms): 22 to 25 s each on one H100.", "HSE06 single point of the host alone in the dipole's cell, with a search for lower electronic states, in our DFT code (576 atoms): 22 s on one H200.", "r²SCAN relaxation of carriers that the clean core traps, in the dipole's cell, with a search for lower electronic states, in our DFT code, 2 runs (576 atoms): 314 to 429 s each on 8 vCPUs (AMD EPYC).", "dielectric-dependent r²SCAN hybrid single point of the defect in the dipole's cell, with a search for lower electronic states, in our DFT code (577 atoms): 26 s on one H100.", "dielectric-dependent r²SCAN hybrid single point of the host alone in the dipole's cell, with a search for lower electronic states, in our DFT code (576 atoms): 29 s on one H100.", "r²SCAN relaxation of the host alone in the perfect supercell, with a search for lower electronic states, in our DFT code (576 atoms): 261 s on 8 vCPUs (AMD EPYC).", "r²SCAN relaxation of the defect in the perfect supercell, with a search for lower electronic states, in our DFT code, 10 runs (577 atoms): 14 to 25 s each on one H100.", "HSE06 single point of the defect in the perfect supercell, with a search for lower electronic states, in our DFT code, 3 runs (577 atoms): 22 to 27 s each on one H100.", "HSE06 single point of the host alone in the perfect supercell, with a search for lower electronic states, in our DFT code (576 atoms): 25 s on one H200.", "dielectric-dependent r²SCAN hybrid single point of the defect in the perfect supercell, with a search for lower electronic states, in our DFT code (577 atoms): 27 s on one H100.", "dielectric-dependent r²SCAN hybrid single point of the host alone in the perfect supercell, with a search for lower electronic states, in our DFT code (576 atoms): 42 s on one H200."]}